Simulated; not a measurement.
{"formula": "TlMnInF6", "space_group": "P-31c", "property": "orbital make-up of the electronic states", "method": {"name": "r²SCAN+U (U = 1.7 eV on Mn), with Löwdin's projections of the states", "program": "our DFT code", "known_error": "In our tests on eleven compounds of Cr to Ni, VASP's U, which acts on other orbitals than our DFT code's, gave the d states 1 to 9 points more of the valence edge, in one made the lowest empty state another band's, and moved the d states' centre up by up to 0.4 eV and the anion's p down by up to 0.6 in the five where those were compared, while another choice of orbitals often changes a share by 10 to 60% of itself."}, "notes": ["Our DFT code projects the states on free atoms' orbitals, made orthogonal by Löwdin's method, and our own script averages over energy, so counts and shares are approximate.", "A shell's centre is the mean energy of the middle 80% of its filled states, over all its element's atoms, and its marks are the means around their 10% and 90% points. Its count includes its share of the bonds, so a formally empty shell has one too.", "What a shell has below the lowest energy that is counted, as in the 2s bands of N, O and F, is left out, so its count can be short.", "Energies are from the valence-band top, and states are counted down to −12 eV, or −17 for Tl 6s and In 5s. A shell may have gaps between its marks, so its centre is a mean and needn't be a level. Weight in a distant band can pull a mark far out, and the centre too.", "The U lowers the filled states of the shell that it acts on and raises the empty ones, so these figures depend on its size.", "The shares of the highest filled and the lowest empty state are means over any states that are degenerate with them. Those within 0.3 eV can differ, since a flatter band nearby can outweigh that state.", "The rest of the states lies in shells that aren't named, such as most elements' outer s, or in no orbital, as between the atoms. Most metals' empty p shells aren't projected on, so their neighbours' counts and shares take in part of that weight.", "These states are calculated without spin–orbit coupling, which would split In 5p and Tl 6p.", "The remaining notes are on the crystal's structure and ground state.", "In our tests on five chlorides and bromides, the gap in r²SCAN with a U was up to 1.5 eV too narrow. We have tested no fluoride, whose gap may be several eV too narrow.", "r²SCAN+U can choose the wrong magnetic order, or give one to a crystal that really has none."], "caution": "The crystal's structure or ground state is in some doubt; see the notes after the results.", "structure": {"cell": {"a": 5.7, "c": 11.592}, "sites": [["Tl", "2b", 0, 0, 0], ["Mn", "2c", "1/3", "2/3", 0.25], ["In", "2d", "2/3", "1/3", 0.25], ["F", "12i", 0.0055, 0.3832, 0.6525]], "relaxed_in": "r²SCAN+U (U = 1.7 eV on Mn)", "starting_structure": "a calculated one from the Alexandria database"}, "values": {"filled_shells": {"Tl 6s": {"electrons_per_atom": 1.9, "centre_eV": -2.6, "lower_mark_eV": -5.4, "upper_mark_eV": -1.3}, "Tl 6p": {"electrons_per_atom": 0.3, "centre_eV": -4.11, "lower_mark_eV": -5.2, "upper_mark_eV": -2.6}, "Mn 3d": {"electrons_per_atom": 5.1, "centre_eV": -1.67, "lower_mark_eV": -4.8, "upper_mark_eV": -0.1}, "In 5s": {"electrons_per_atom": 0.4, "centre_eV": -6.51, "lower_mark_eV": -6.6, "upper_mark_eV": -5.6}, "In 5p": {"electrons_per_atom": 0.5, "centre_eV": -4.93, "lower_mark_eV": -5.4, "upper_mark_eV": -2.9}, "F 2p": {"electrons_per_atom": 5.6, "centre_eV": -4.05, "lower_mark_eV": -5.5, "upper_mark_eV": -2.9}}, "shares_within_0.3_eV_of_the_valence_band_top_percent": {"Mn 3d": 68, "F 2p": 28, "Tl 6s": 1, "the rest": 2}, "shares_within_0.3_eV_of_the_conduction_band_bottom_percent": {"Tl 6p": 36, "In 5s": 27, "F 2p": 11, "Tl 6s": 1, "the rest": 24}, "shares_of_the_highest_filled_state_percent": {"Mn 3d": 60, "F 2p": 32, "Tl 6s": 6, "the rest": 1}, "shares_of_the_lowest_empty_state_percent": {"Tl 6p": 39, "In 5s": 25, "F 2p": 10, "the rest": 26}, "other_spins_edge_below_the_valence_band_top_eV": 1.22, "other_spins_edge_above_the_conduction_band_bottom_eV": 0.19, "top_and_bottom_have_opposite_spins": false}, "ground_state": {"method": "r²SCAN+U", "program": "our DFT code", "energy_above_hull_meV_per_atom": 36, "magnetic_order": "ferromagnetic", "kind_of_order_is_decided_in_this_method": false}, "notes_on_the_results": {"notes": ["The remaining notes are on the crystal's structure and ground state.", "The magnetic order is undecided, since the lowest states are too close to rank with confidence.", "The gap depends on the order: in r²SCAN+U and on the same k-points, another state, with opposed spins and no net moment, has a gap that is 0.14 eV wider."]}, "run_times": {"this_property": ["Our DFT code, r²SCAN+U single point with density of states (18 atoms, 75 k-points, 605-point k-mesh for the density of states, spin-polarised): 47 s on 16 vCPUs (Intel Xeon)."]}}